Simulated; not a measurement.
{"step": "SiHN(C(CH3)(NCH3))(CH3)* → Me-amd* + SiH*", "abbreviations": {"Me-amd": "N,N'-dimethylacetamidinate, C4H9N2"}, "face": "Cu(111)", "about": "Part of a network of reactions for the thermal atomic layer deposition of Cu on itself. The slab was cut from the crystal at rev-vdW-DF2's lattice (a = 3.608 Å), and is 6.2 Å thick, with its lowest 50% of atoms held. In rev-vdW-DF2's tests of this slab with Cl, CO and an adatom, a finer k-mesh than the energies' moved an energy of adsorption by up to 0.02 eV (1.4%), a wider cell (where the site was the same) by 0.03 eV (2.2%), and more held layers by 0.04 eV (3.0%), where the percentages are of those energies' mean size.", "method": "Plane-wave PAW DFT in our DFT code. rev-vdW-DF2 made the structures and vibrations, from starts that learned potentials proposed, and r²SCAN+rVV10, optB88-vdW and RPBE are single points on those structures. optB88-vdW is close kin to rev-vdW-DF2, so their agreement shows little, and RPBE has no dispersion, so it binds large fragments too weakly. A star marks what is adsorbed. Each fragment is alone in its cell on a clean face, where a film that grows is crowded and rough. Energies are electronic, with no zero-point energy unless they say so. The slab is Cu64, with its lowest 32 atoms held, in a cell of 0.90 nm² by 25 Å, with a dipole correction. Its k-mesh is 2×2 shifted for structures and 4×4 shifted for energies, which are extrapolated from a Gaussian smearing of 0.2 eV. Each energy had a search for lower electronic states. rev-vdW-DF2's also tested for a magnet, and the other methods have spin only where it found one. Wavenumbers are with the slab held still, so by the reduced mass the stretch of a bond to one of its atoms is too low, by up to about half where that atom is much the lighter. Reactants and products are each at their lowest found, and apart, from runs that aren't among those timed here. Atoms count as bonded within 1.22 times the sum of their covalent radii plus 0.1 Å, and hollows of different stacking aren't told apart.", "search": "The learned potential PET-MAD began 18 scans and 40 guesses with the bonds half made, and refined the lowest, which it also tried at 24 other places. Another learned potential climbed from 32 copies of the lowest tops. DFT tried 2 of the lowest paths, and a lower one may exist. Moves between sites and conformers are taken to be faster than the step. One calculator jumped between all these structures, which is the likely cause of any warning on its trajectory's energy.", "known_errors": ["Against 15 barriers of small molecules on Ru, Rh, Ir and NiAl, derived from measurements (three are those of functionals that match molecular beams, one of them RPBE), the mean absolute error was 0.41 eV (46% of the mean size) in rev-vdW-DF2, 0.50 (55%) in r²SCAN+rVV10, 0.35 (39%) in optB88-vdW and 0.16 (18%) in RPBE. On average rev-vdW-DF2 put the 7 from the gas 0.56 eV (77%) too low, the 5 splittings on the surface 0.29 eV (31%) too low and the 3 recombinations 0.28 eV (22%) too high. In rev-vdW-DF2, 29 differences between them of over 0.2 eV (0.87 on average) were 58% off, and 86% had the right sign. So rev-vdW-DF2 missed our pass mark (0.2 eV and 25%, with differences under 50% off and 85% right in sign). RPBE met it. Trends between faces are barely tested. No measured case had a halogen, a precursor or a large ligand, or was on Mo or a silicide.", "A random 162 steps were searched again on PET-MAD alone, about three times as hard and from another seed. In rev-vdW-DF2 its top was over 0.1 eV lower (about 14% of a typical barrier) in 24, and that much higher in 11. Only 10 of the lower ones were converged saddles that lead to the products, and those were at most 0.5 eV lower.", "As a test of the program alone, VASP made r²SCAN+rVV10 single points on the same structures for 1099 steps of smaller fragments without spin. Its barriers differed from our DFT code's by a mean 0.004 eV (0.6% of their mean size), and by at most 0.03."], "outcome": "The top is a saddle that was converged on DFT's forces, with a negative curvature along its mode. DFT relaxations from its two sides gave the structures before and after it. Those could stop at 0.05 eV/Å, so either may be a shelf and no true minimum.", "top_above_the_reactants_eV": {"rev-vdW-DF2": 0.46, "r²SCAN+rVV10": 0.4, "optB88-vdW": 0.48, "RPBE": 0.61, "range": "0.21 eV, 43% of their mean size (0.08 eV without RPBE)"}, "reaction_energy_eV": {"rev-vdW-DF2": 0.33, "r²SCAN+rVV10": 0.21, "optB88-vdW": 0.35, "RPBE": 0.37, "range": "0.16 eV, 51% of their mean size (0.14 eV without RPBE)", "signs": "agree"}, "rates": {"about": "By transition-state theory, at kT/h over the highest in free energy of the top and the two sides, with no tunnelling, diffusion or count of equivalent paths. Where two fragments meet, a constant is per site, and is to be multiplied by both coverages. The adsorbate's atoms vibrate harmonically on a rigid slab, with imaginary modes and those under 50 cm⁻¹ raised to that, which understates the entropy of what is loosely bound.", "°C": [200, 300, 400], "forward": {"rev-vdW-DF2_zero_point_change_to_the_top_eV": -0.04, "rev-vdW-DF2_prefactor_over_the_top_at_300_°C_per_s": "3.4e+12", "log10_rate_constant_per_s": {"rev-vdW-DF2": [8.0, 8.8, 9.4], "r²SCAN+rVV10": [8.7, 9.4, 9.9], "optB88-vdW": [7.8, 8.7, 9.3], "RPBE": [6.5, 7.5, 8.3], "range": [2.2, 1.9, 1.6], "range_without_RPBE": [0.9, 0.7, 0.6]}}, "backward": {"rev-vdW-DF2_zero_point_change_to_the_top_eV": 0.01, "rev-vdW-DF2_prefactor_over_the_top_at_300_°C_per_s": "1.3e+12", "log10_rate_constant_per_s": {"rev-vdW-DF2": [10.6, 10.9, 11.0], "r²SCAN+rVV10": [10.1, 10.4, 10.7], "optB88-vdW": [10.6, 10.9, 11.0], "RPBE": [9.4, 9.9, 10.2], "range": [1.2, 1.0, 0.8], "range_without_RPBE": [0.5, 0.5, 0.3]}}}, "in_rev-vdW-DF2": {"apart": {"SiHN(C(CH3)(NCH3))(CH3)*": "N to 1 Cu; Si to 3 Cu", "Me-amd*": "N to 1 Cu (×2)", "SiH*": "Si to 3 Cu"}, "along_the_path": {"before": {"eV_against_the_top_on_the_structures_mesh": -0.47, "parting_N11–Si16_Å": 1.82, "bonded": "N to 1 Cu; Si to 3 Cu"}, "top": {"eV_against_the_top_on_the_structures_mesh": 0.0, "parting_N11–Si16_Å": 2.84, "bonded": "N to 1 Cu (×2); Si to 4 Cu"}, "after": {"eV_against_the_top_on_the_structures_mesh": -0.01, "parting_N11–Si16_Å": 3.38, "bonded": "N to 1 Cu (×2); Si to 3 Cu"}}, "at_the_top": {"bonds_to_the_slab_Å": {"N5–Cu(s)": [1.98], "N11–Cu(s)": [2.0], "Si16–Cu(s)": [2.21, 2.23, 2.41, 2.75]}, "own_bonds_Å": {"C1–N5": 1.46, "N5–C6": 1.33, "C6–C7": 1.51, "C6–N11": 1.34, "N11–C12": 1.46, "Si16–H17": 1.51}, "bader_charge_e": -0.15, "bader_charges_e": {"C1": 0.33, "N5": -1.11, "C6": 1.02, "C7": 0.01, "N11": -1.11, "C12": 0.33, "Si16": 0.93}, "work_function_eV": {"clean": 5.02, "with_it": 3.82}, "d_band_centre_of_the_bonded_atoms_when_clean_eV": -2.44, "largest_move_of_a_slab_atom_Å": 0.28, "wavenumbers_cm-1": "46i 42 70 86 90 107 175 187 214 219 231 239 268 330 350 373 423 519 527 558 604 806 957 1001 1022 1067 1081 1099 1127 1138 1344 1363 1373 1401 1410 1427 1428 1433 1441 1459 1489 2051 2880 2884 2932 2940 2950 2955 2967 3019 3068", "structure_Å": "C1 0.00 0.00 2.88; H2 -0.57 0.28 3.79; H3 0.03 0.89 2.24; H4 1.04 -0.23 3.17; N5 -0.63 -1.10 2.15; C6 -1.03 -2.17 2.83; C7 -0.70 -2.33 4.29; H8 0.12 -1.67 4.60; H9 -0.41 -3.36 4.51; H10 -1.58 -2.10 4.92; N11 -1.75 -3.13 2.22; C12 -2.14 -4.31 2.99; H13 -1.28 -4.96 3.21; H14 -2.85 -4.90 2.40; H15 -2.63 -4.04 3.94; Si16 -4.25 -1.94 1.60; H17 -4.18 -1.93 3.10; Cu(s) -0.76 -0.94 0.18; Cu(s) -2.16 -3.12 0.26; Cu(s) -4.72 -3.33 -0.05; Cu(s) -5.87 -0.97 0.10; Cu(s) -3.30 -0.78 -0.05"}}, "run_times": ["a search for a fragment's poses with the learned potential PET-MAD (81 atoms): 730 s on 16 vCPUs (AMD EPYC).", "a search for a step's saddles with the learned potential PET-MAD (81 atoms): 1,289 s on 16 vCPUs (Intel Xeon).", "rev-vdW-DF2 search for a saddle and its ends in our DFT code, with the learned potential PET-MAD choosing the steps (81 atoms): 1,225 s on 16 vCPUs (Intel Xeon).", "rev-vdW-DF2 relaxation of a slab in our DFT code (64 atoms): 33 s on 16 vCPUs (AMD EPYC).", "rev-vdW-DF2 single point on a slab in our DFT code, with a search for lower electronic states, 3 runs (64 to 81 atoms): 22 to 915 s each on 16 vCPUs (AMD EPYC, Intel Xeon).", "r²SCAN+rVV10 single point on a slab in our DFT code, with a search for lower electronic states, 2 runs (64 to 81 atoms): 192 to 210 s each on 16 vCPUs (AMD EPYC).", "optB88-vdW single point on a slab in our DFT code, with a search for lower electronic states, 2 runs (64 to 81 atoms): 73 s each on 16 vCPUs (AMD EPYC, Intel Xeon).", "RPBE single point on a slab in our DFT code, with a search for lower electronic states, 2 runs (64 to 81 atoms): 50 to 110 s each on 16 vCPUs (AMD EPYC, Intel Xeon).", "searches for saddles and their ends with a learned potential, and not DFT (81 atoms): 20 s on one shared H100.", "rev-vdW-DF2 force constants of an adsorbate by finite differences in our DFT code, 3 runs (81 atoms): 776 to 1,200 s each on 16 vCPUs (Intel Xeon)."]}